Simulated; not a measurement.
{"formula": "LiTlTeSe3", "space_group": "Cmcm", "property": "optical response and colour of a metal", "method": {"name": "r²SCAN+rVV10", "program": "dft", "known_error": "In our tests on 21 metals, its reflectance near 633 nm missed the measured one by 4 percentage points in the median, but by 19 to 28 in copper, TiN and AuAl₂, and in an earlier test by 38 in VN."}, "notes": ["The spectrum is that of independent particles, without local fields or spin–orbit coupling. The free electrons' damping isn't calculated, but taken as 0.1 eV. The transitions between bands are smeared by 0.1 eV, and their lifetimes, which would smooth peaks and dips, are left out.", "A reflectance is a flat surface's at normal incidence, and the colour is that of its mirror reflection in daylight. They and ε are means over polarisations. The film is free-standing and has that mean ε, and the sunlight is AM1.5G. The sphere is far smaller than the wavelength, and a value for a range is a mean over photon energy.", "The lowest plasmon is taken as the first energy at which ε₁ rises through zero with an ε₂ under 2, or under 5 if that zero is sharp. The strongest peak of energy loss can lie far higher. Over 8 eV ε₁ often grazes zero, so the plasmon can be many eV wide, and another zero could have counted. Its energy hasn't been tested against measurement."], "values": {"unscreened_plasma_energy_of_free_electrons_eV": 2.23, "least_unscreened_plasma_energy_over_polarisations_eV": 0.93, "polarisation_of_plasmon_and_onset": "along c", "lowest_plasmon_eV": 15.38, "interband_onset_eV": null, "reflectance_percent": {"450 nm": 49, "550 nm": 56, "633 nm": 56, "650 nm": 55}, "permittivity_at_633_nm": {"ε1": 13, "ε2": 24}, "interband_ε2": {"0.5 eV": 16, "0.75 eV": 8.8, "1 eV": 7.7, "1.25 eV": 11, "1.5 eV": 14, "2 eV": 24, "3 eV": 13, "5 eV": 6.8}, "colour_CIELAB": {"L*": 79, "a*": -3, "b*": 6, "C*": 6}, "sunlight_absorbed_by_an_opaque_piece_percent": 50, "daylight_through_a_10_nm_film_percent": 19, "width_of_hyperbolic_range_eV": 0.0, "absorption_of_a_small_sphere_in_water_um2_per_um3": {"400 to 700 nm": 15, "700 to 1350 nm": 2.8}, "mean_interband_ε2_from_800_to_2500_nm": 10}, "structure": {"cell": {"a": 4.047, "b": 13.437, "c": 11.024}, "sites": [["Li", "4c", 0, 0.4302, 0.25], ["Tl", "4c", 0, 0.7258, 0.25], ["Te", "4a", 0, 0, 0], ["Se", "4c", 0, 0.042, 0.25], ["Se", "8f", 0, 0.3576, 0.0358]], "relaxed_in": "r²SCAN+rVV10", "starting_structure": "a calculated one from the Alexandria database"}, "ground_state": {"method": "r²SCAN+rVV10", "program": "dft", "energy_above_hull_meV_per_atom": 29, "magnetic_order": "none"}, "notes_on_the_results": {"notes": ["The free electrons' plasma energy is 2.23 eV (1.4 along a, 0.9 along b and 3.5 along c). The plasmon is given for light polarised along c, where the crystal conducts best. That polarisation's ε₁ first rises through zero at 0.89 eV, but with an ε₂ of 15 that is too damped to count as a plasmon. The lowest zero that is sharp, or has little loss, is the plasmon at 15.38 eV.", "Up to 8 eV, the mean ε₂ of the transitions between bands has a local peak of 24 at 2.2 eV. For light polarised along c, the ε₂ of the transitions between bands is already over 1 at 0.3 eV, the lowest energy that is looked at, so no onset is given. A clear window, in which it stays under 1 just above the plasmon, is looked for only where the plasmon lies under 5 eV.", "At 633 nm, by axis, ε is 23 + 39i along a, 21 + 18i along b and −5.8 + 16i along c. Depending on the polarisation, it reflects 60% along a, 49% along b and 58% along c, a contrast of 11 points.", "Between 0.5 and 5 eV, a small sphere of it in water absorbs with its most prominent peak at 4.56 eV, where its cross-section for each volume is 80 μm² per μm³ and ε is −2.8 + 4.9i for the polarisation that absorbs most. The sphere's plasmon needs ε₁ near −3.5 and a small ε₂.", "From 2.83 eV to 5.02 eV, ε₁ is negative for one polarisation and positive for another, and that is the widest of several such stretches. But to count as hyperbolic it has to be larger in size than ε₂ in both, and no such range is 0.05 eV wide. Within that stretch it comes nearest at 4.12 eV, where ε is −1.7 + 8.9i along a, −5.2 + 10i along b and 2.9 + 6.5i along c."]}, "run_times": {"this_property": ["r²SCAN+rVV10 single point with independent-particle optics (12 atoms, 192 k-points, 164 bands, k·p interpolation between the k-points): 47 s on 16 vCPUs (Intel Xeon)."]}}